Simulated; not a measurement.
{"material": "amorphous SiO₂/largely crystalline HfO₂ with an oxide layer of 75% Mg and 25% Ca", "family": "dipole layers between amorphous silica and largely crystalline hafnia", "design": {"dopant": "Mg", "codopant": "Ca", "share": 25}, "added_cations_1e14_per_cm2": {"Ca": 1.81, "Mg": 5.44}, "method": "Learned potentials made this structure. NEP89 quenched the two films, and PET-MAD relaxed them, and then, with every mass set to 25 u, melted the middle of the stack at 5000 K, held it at 3200 K for 4.5 ps, cooled it to 1400 K in 9 ps and then to 100 K, and relaxed it. r²SCAN at 500 eV (PAW, Γ point, dipole correction) then relaxed it for up to 12 steps, towards 0.12 eV/Å. Atoms tagged 0 stayed where the potentials put them, and those tagged 2 moved as one body. The undoped stacks' and crystalline oxides' values were calculated beforehand in the DFT code, with the same PAW files. A threshold shift is the vacuum step of a blank, which is the same stack with a layer of HfO₂, less this stack's.", "check_against_measurements": "This method missed its check: for six elements, differences between mean shifts were 0.32 V off, where 0.25 was allowed and predicting no change gives 0.44. That supports a large change's direction, and not its size. The other quantities are unchecked. No measured shift was compared for Ca.", "limits": "There is no silicon channel, gate metal or fixed charge, and the layer was put at the interface by hand. The potentials have no explicit long-range electrostatics. PET-MAD's energies favour large dipoles more than r²SCAN's do, so it probably exaggerates differences between layers. The slab's free faces can set its gap. The melt's height is fixed by an assumed volume for each oxide, which the added thickness mostly repeats.", "note": "This is one small glass. Its step scatters from glass to glass by 0.6 to 1.2 V, depending on the layer, so only the mean of many is a prediction. A state's shares are as the DFT code divides it among the atoms, and another division would give other shares.", "zero_of_the_shifts": "The blank only adds HfO₂ to HfO₂, which should shift nothing, yet its vacuum step lies 0.26 ± 0.05 V from that of the stack with no layer, for an unknown cause. So the zero of these shifts is unsure by about that much, and those from the blank were mostly more negative than the measured ones.", "threshold_shift_of_all_cells_V": {"mean": -0.391, "standard_error": 0.074, "cells": 128, "mean_from_the_stack_with_no_layer": -0.126}, "r2SCAN": {"vacuum_step_hafnia_less_silica_eV": -0.689, "slab_gap_eV": 4.042, "highest_filled_state_shares": {"O": 0.95, "Si": 0.0, "Hf": 0.05, "Mg": 0.0, "Ca": 0.0}, "lowest_empty_state_shares": {"O": 0.46, "Si": 0.0, "Hf": 0.54, "Mg": 0.0, "Ca": 0.0}, "threshold_shift_V": -0.601, "largest_force_left_eV_per_angstrom": 0.109, "dopants": {"Ca": {"effective_coordination_number": 4.82, "oxygen_bond_angstrom": 2.337, "share_of_its_oxygens_on_Si": 1.0, "share_of_its_oxygens_on_Hf": 0.3}, "Mg": {"effective_coordination_number": 3.97, "oxygen_bond_angstrom": 2.001, "share_of_its_oxygens_on_Si": 0.5, "share_of_its_oxygens_on_Hf": 0.67}}, "Si_O_Si_bridges": 39, "oxygens_on_one_Si": 18, "O_O_bonds": 0}, "structure_from_the_learned_potentials": {"cell_angstrom": [10.5, 10.5, 28.0], "elements": "O O O Si O Si Si Si Si O O O Si O O Si O O Si O Si O O Si O Si O Si O Si O O O O O Si O O Si O Si O O O O O O Si O O O O O O O Si O Si Si Si Si O Si O O O O O Si O O O O Hf O Hf Hf O O O O O O O O O Hf Hf O O O Hf O Hf O O O O Hf O Hf O O O Hf O Hf Hf O O O O Hf Hf Hf O Hf Hf O Hf O O O Hf Hf Hf O O O Hf O Hf O O O O O O O O Hf O O O O O O Mg O O O Ca Mg Mg Mg Mg Ca O O Mg", "tags": "1010011110010111110000110000100011111101010100100001000111101011010101002212212212222111212111222221221121112122122111121111221212211121211112221111111111111111", "positions_angstrom": [[3.786, 3.4, 10.096], [8.64, 5.703, 7.478], [2.27, 9.779, 9.182], [5.654, 4.928, 6.668], [6.681, 10.021, 8.777], [6.032, 0.957, 9.072], [5.988, 0.935, 14.235], [1.443, 7.125, 15.432], [2.345, 3.395, 9.483], [6.353, 4.644, 8.114], [8.553, 8.902, 7.36], [9.447, 2.409, 10.829], [1.719, 0.686, 8.459], [8.436, 0.412, 12.043], [0.308, 6.753, 11.244], [8.553, 0.995, 10.614], [4.793, 0.746, 10.135], [9.511, 9.356, 17.965], [2.967, 1.622, 5.89], [2.766, 3.223, 5.579], [8.082, 9.222, 8.857], [2.188, 3.916, 7.948], [7.449, 7.956, 9.749], [8.551, 3.777, 11.209], [8.873, 7.211, 5.331], [7.969, 4.474, 8.325], [9.904, 9.843, 5.319], [2.728, 4.519, 6.532], [7.717, 6.127, 17.344], [0.227, 0.651, 5.86], [0.451, 7.987, 6.7], [4.494, 1.259, 5.396], [7.943, 8.0, 15.639], [9.087, 10.29, 9.595], [8.341, 4.612, 9.863], [3.075, 8.326, 9.227], [1.559, 1.898, 9.561], [4.359, 5.211, 13.172], [8.563, 2.838, 5.937], [3.385, 9.97, 12.23], [8.208, 5.837, 5.907], [7.219, 1.716, 9.915], [2.876, 1.287, 7.484], [5.412, 1.081, 12.661], [8.455, 3.114, 7.551], [5.592, 3.574, 5.803], [4.625, 0.549, 15.081], [9.53, 8.482, 6.146], [0.432, 0.506, 7.475], [6.58, 5.996, 5.86], [1.726, 0.815, 5.198], [4.146, 7.78, 13.507], [4.114, 5.325, 6.794], [0.811, 6.047, 8.486], [7.326, 1.817, 5.522], [5.966, 8.064, 10.496], [5.935, 9.326, 11.516], [4.779, 10.482, 11.615], [5.148, 6.648, 13.017], [1.43, 6.865, 7.234], [7.95, 7.04, 14.376], [1.761, 5.754, 6.083], [1.176, 6.091, 10.09], [1.406, 4.474, 10.393], [8.563, 4.352, 5.251], [2.482, 7.199, 10.292], [5.712, 1.647, 7.635], [4.667, 8.33, 9.506], [5.797, 2.002, 6.064], [5.662, 6.762, 11.44], [2.737, 7.598, 7.865], [9.898, 2.016, 5.556], [8.217, 3.059, 20.989], [9.691, 10.058, 22.374], [1.903, 0.914, 16.317], [9.693, 3.058, 22.374], [1.854, 8.308, 21.27], [4.466, 5.403, 18.583], [0.487, 4.806, 22.741], [2.967, 6.558, 20.986], [9.722, 10.4, 15.045], [5.688, 6.56, 20.792], [8.546, 1.309, 22.802], [3.295, 4.808, 22.8], [8.215, 6.561, 20.99], [2.113, 3.398, 13.151], [1.012, 3.286, 18.428], [8.179, 3.548, 14.117], [0.486, 8.308, 22.744], [4.706, 7.826, 18.0], [5.687, 10.058, 20.793], [3.907, 1.815, 16.712], [7.098, 10.309, 14.502], [6.232, 6.452, 18.613], [0.44, 3.057, 20.786], [5.735, 1.308, 22.749], [2.969, 3.058, 20.985], [8.546, 8.31, 22.802], [4.441, 3.057, 22.376], [2.985, 2.827, 18.188], [7.104, 1.309, 21.278], [3.294, 1.309, 22.799], [7.75, 1.31, 19.254], [9.858, 2.51, 14.021], [7.106, 4.809, 21.276], [1.292, 6.202, 14.031], [2.904, 6.602, 18.279], [9.568, 0.326, 19.137], [0.438, 10.057, 20.787], [1.768, 5.029, 19.087], [0.438, 6.558, 20.787], [8.547, 4.811, 22.801], [8.304, 9.766, 16.362], [7.102, 8.309, 21.279], [1.856, 4.806, 21.27], [9.319, 1.405, 17.289], [9.365, 5.297, 16.783], [0.13, 1.604, 15.723], [5.692, 2.55, 17.616], [4.438, 10.058, 22.377], [6.947, 8.269, 19.237], [8.208, 3.638, 16.158], [2.663, 6.33, 16.244], [2.827, 4.629, 14.391], [1.855, 1.308, 21.27], [9.691, 6.558, 22.373], [3.73, 3.374, 15.503], [5.735, 4.807, 22.746], [6.582, 2.414, 14.478], [4.438, 6.557, 22.376], [5.69, 3.057, 20.792], [5.452, 9.603, 18.599], [6.623, 10.264, 17.246], [2.096, 8.311, 18.997], [3.293, 8.308, 22.798], [9.501, 4.083, 18.403], [0.486, 1.309, 22.741], [0.639, 3.554, 16.455], [6.882, 4.534, 19.186], [3.886, 0.18, 18.071], [7.636, 2.971, 18.039], [2.966, 10.058, 20.986], [8.215, 10.059, 20.99], [5.734, 8.308, 22.751], [0.96, 1.2, 19.028], [0.158, 6.839, 16.376], [9.552, 4.451, 12.291], [10.059, 6.21, 12.915], [8.768, 5.591, 14.611], [8.836, 7.76, 13.226], [7.25, 3.589, 12.144], [2.085, 8.012, 12.45], [3.58, 9.504, 14.358], [8.663, 9.748, 13.441], [4.674, 3.532, 19.048], [0.474, 3.054, 12.276], [4.929, 3.306, 11.906], [1.886, 8.58, 14.896], [6.481, 6.544, 13.936], [2.03, 10.155, 18.086]]}, "structure_after_r2SCAN": {"cell_angstrom": [10.5, 10.5, 28.0], "elements": "O O O Si O Si Si Si Si O O O Si O O Si O O Si O Si O O Si O Si O Si O Si O O O O O Si O O Si O Si O O O O O O Si O O O O O O O Si O Si Si Si Si O Si O O O O O Si O O O O Hf O Hf Hf O O O O O O O O O Hf Hf O O O Hf O Hf O O O O Hf O Hf O O O Hf O Hf Hf O O O O Hf Hf Hf O Hf Hf O Hf O O O Hf Hf Hf O O O Hf O Hf O O O O O O O O Hf O O O O O O Mg O O O Ca Mg Mg Mg Mg Ca O O Mg", "tags": "1010011110010111110000110000100011111101010100100001000111101011010101002212212212222111212111222221221121112122122111121111221212211121211112221111111111111111", "positions_angstrom": [[3.824, 3.362, 10.038], [8.64, 5.703, 7.478], [2.267, 9.776, 9.172], [5.654, 4.928, 6.668], [6.681, 10.021, 8.777], [6.019, 0.95, 9.064], [5.998, 0.894, 14.164], [1.459, 7.07, 15.345], [2.367, 3.388, 9.472], [6.353, 4.644, 8.114], [8.553, 8.902, 7.36], [9.453, 2.4, 10.757], [1.719, 0.686, 8.459], [8.492, 0.403, 12.007], [0.312, 6.754, 11.209], [8.554, 0.996, 10.579], [4.771, 0.714, 10.1], [9.488, 9.304, 17.886], [2.967, 1.622, 5.89], [2.766, 3.223, 5.579], [8.082, 9.222, 8.857], [2.188, 3.916, 7.948], [7.454, 7.946, 9.726], [8.576, 3.766, 11.173], [8.873, 7.211, 5.331], [7.969, 4.474, 8.325], [9.904, 9.843, 5.319], [2.728, 4.519, 6.532], [7.716, 6.087, 17.223], [0.227, 0.651, 5.86], [0.451, 7.987, 6.7], [4.494, 1.259, 5.396], [7.942, 7.968, 15.538], [9.093, 10.293, 9.566], [8.36, 4.629, 9.85], [3.081, 8.326, 9.223], [1.564, 1.899, 9.56], [4.338, 5.155, 13.075], [8.563, 2.838, 5.937], [3.382, 9.936, 12.185], [8.208, 5.837, 5.907], [7.201, 1.707, 9.914], [2.876, 1.287, 7.484], [5.419, 1.056, 12.598], [8.455, 3.114, 7.551], [5.592, 3.574, 5.803], [4.636, 0.504, 15.001], [9.53, 8.482, 6.146], [0.432, 0.506, 7.475], [6.58, 5.996, 5.86], [1.726, 0.815, 5.198], [4.156, 7.727, 13.446], [4.114, 5.325, 6.794], [0.811, 6.047, 8.486], [7.326, 1.817, 5.522], [5.971, 8.04, 10.468], [5.94, 9.304, 11.486], [4.773, 10.45, 11.574], [5.142, 6.582, 12.954], [1.43, 6.865, 7.234], [7.933, 6.981, 14.296], [1.761, 5.754, 6.083], [1.201, 6.084, 10.079], [1.465, 4.482, 10.387], [8.563, 4.352, 5.251], [2.504, 7.191, 10.282], [5.712, 1.647, 7.635], [4.676, 8.324, 9.477], [5.797, 2.002, 6.064], [5.671, 6.727, 11.386], [2.737, 7.598, 7.865], [9.898, 2.016, 5.556], [8.206, 3.038, 20.862], [9.68, 10.037, 22.246], [1.915, 0.878, 16.196], [9.682, 3.037, 22.247], [1.842, 8.287, 21.143], [4.463, 5.38, 18.462], [0.476, 4.785, 22.614], [2.956, 6.537, 20.859], [9.743, 10.337, 14.944], [5.676, 6.539, 20.665], [8.534, 1.289, 22.675], [3.283, 4.787, 22.673], [8.204, 6.54, 20.863], [2.111, 3.304, 13.109], [1.035, 3.25, 18.318], [8.185, 3.507, 14.067], [0.475, 8.288, 22.617], [4.7, 7.808, 17.865], [5.675, 10.038, 20.666], [3.946, 1.795, 16.618], [7.096, 10.258, 14.409], [6.224, 6.429, 18.481], [0.429, 3.037, 20.659], [5.724, 1.287, 22.622], [2.958, 3.038, 20.858], [8.535, 8.29, 22.675], [4.429, 3.036, 22.249], [3.001, 2.802, 18.069], [7.093, 1.289, 21.15], [3.282, 1.288, 22.672], [7.748, 1.272, 19.137], [9.846, 2.449, 13.945], [7.094, 4.788, 21.149], [1.304, 6.165, 13.94], [2.904, 6.578, 18.179], [9.566, 0.281, 19.034], [0.426, 10.036, 20.66], [1.764, 5.006, 18.955], [0.427, 6.538, 20.66], [8.536, 4.79, 22.674], [8.312, 9.734, 16.27], [7.091, 8.289, 21.152], [1.845, 4.786, 21.143], [9.307, 1.341, 17.171], [9.375, 5.266, 16.707], [0.134, 1.545, 15.629], [5.707, 2.518, 17.51], [4.426, 10.037, 22.25], [6.941, 8.24, 19.109], [8.221, 3.601, 16.076], [2.676, 6.265, 16.14], [2.816, 4.568, 14.317], [1.844, 1.288, 21.143], [9.68, 6.538, 22.246], [3.784, 3.358, 15.407], [5.724, 4.787, 22.619], [6.589, 2.368, 14.418], [4.427, 6.536, 22.249], [5.679, 3.037, 20.665], [5.455, 9.574, 18.475], [6.618, 10.247, 17.125], [2.1, 8.295, 18.882], [3.282, 8.287, 22.671], [9.512, 4.042, 18.306], [0.475, 1.288, 22.614], [0.64, 3.514, 16.343], [6.875, 4.515, 19.065], [3.893, 0.158, 17.967], [7.648, 2.942, 17.954], [2.954, 10.038, 20.859], [8.204, 10.038, 20.862], [5.723, 8.287, 22.624], [0.963, 1.168, 18.899], [0.173, 6.801, 16.283], [9.594, 4.409, 12.246], [10.056, 6.174, 12.862], [8.783, 5.557, 14.534], [8.79, 7.699, 13.121], [7.271, 3.58, 12.097], [2.066, 7.995, 12.424], [3.606, 9.447, 14.317], [8.653, 9.678, 13.364], [4.689, 3.52, 18.922], [0.462, 2.962, 12.259], [4.968, 3.266, 11.841], [1.9, 8.533, 14.825], [6.467, 6.448, 13.883], [2.041, 10.13, 17.962]]}, "run_times": ["melt and quench of 2 cells with the learned potential PET-MAD, 64 runs (160 atoms): 2,763 to 6,867 s each on 4 vCPUs (AMD EPYC).", "r²SCAN relaxation, 128 runs (160 atoms): 96 to 1,149 s each on 16 vCPUs (AMD EPYC, Intel Xeon).", "HSE06 single point, 4 runs (160 atoms): 396 to 776 s each on 16 vCPUs (AMD EPYC, Intel Xeon)."]}